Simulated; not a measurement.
{"formula": "La4RuIr", "space_group": "C2/c", "property": "Mössbauer parameters", "of": {"nucleus": "99Ru"}, "method": {"name": "r²SCAN", "program": "dft", "known_error": "In our tests its isomer shifts missed 11 measured ones by 0.06 mm/s on average, of a range of 1.9."}, "notes": ["The parameters are for atoms at rest. Velocities are for the γ ray of 89.4 keV. The coupling is eQVzz, for the excited level's tabulated quadrupole moment Q of +231 mb (Stone, IAEA, INDC(NDS)-0833, 2021).", "The isomer shift is against Ru metal, from the density at the nucleus by a straight line that is fitted to the measured shifts of 11 sites. Four of those are complex ions, which we calculated in salts of our own choice. We haven't compared this nucleus's calculated couplings with measured ones.", "Spin–orbit coupling is left out, which can move the gradients at and beside Ir. In our tests it moved some heavy elements' by next to nothing, and Bi's in Bi₂Se₃ by over half."], "caution": "The crystal's structure or ground state is in some doubt; see the notes after the results.", "structure": {"cell": {"a": 8.614, "b": 15.465, "c": 7.082, "beta": 127.27}, "sites": [["La", "8f", 0.2334, 0.1978, 0.2338], ["La", "8f", 0.2468, 0.4505, 0.2513], ["Ru", "4e", 0, 0.0983, 0.25], ["Ir", "4e", 0, 0.5859, 0.25]], "relaxed_in": "r²SCAN", "starting_structure": "a calculated one from the Alexandria database"}, "values": {"sites": {"Ru": {"isomer_shift_mm_per_s": 0.23, "quadrupole_coupling_mm_per_s": 0.4, "Vzz_1e21_V_per_m2": 5.16, "asymmetry": 0.01, "Vzz_axis": "along a"}}}, "ground_state": {"method": "r²SCAN", "program": "dft", "energy_above_hull_meV_per_atom": 28, "magnetic_order": "none"}, "notes_on_the_results": {"notes": ["By Löwdin's projections, Ru's d orbitals hold 7.57 electrons, and dxy + dx²−y² − (dxz + dyz)/2 − dz² is +0.03, with z along the axis of Vzz. These counts move charge from anions to cations, so they compare only between sites with like neighbours, and to about 0.03 electron. A positive imbalance makes Vzz more positive, but uneven p orbitals, which aren't counted, often outweigh it.", "The remaining notes are on the crystal's structure and ground state.", "Another structure of this formula, one from Alexandria in space group Cmmm, lies 9 meV per atom below the crystal."]}, "run_times": {"this_property": ["r²SCAN single point with electric field gradients, 2 runs (12 atoms): 24 s (245 k-points) and 25 s (540 k-points) on 16 vCPUs.", "r²SCAN single point (12 atoms, 245 k-points): 38 s on 16 vCPUs (Intel Xeon).", "Together these used 23 vCPU-minutes."]}}